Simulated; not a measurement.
{"formula": "Rb2LiVO4", "space_group": "Cmc2_1", "property": "lattice thermal conductivity", "of": {"temperature_K": 300}, "method": {"name": "the phonons' Boltzmann equation with three-phonon, four-phonon and isotope scattering, and wave-like tunnelling between branches, on forces from r²SCAN", "program": "The DFT code, and phono3py 4.13, with our own scripts for the force constants, the four-phonon rates and the isotopes' scattering", "known_error": "In our test of r²SCAN near 300 K on 7 crystals with such strongly damped phonons, it was typically a factor of 1.4 from the measured value, and mostly too low. Our first tests had four-phonon rates from the quartic constants alone. With this record's method, on r²SCAN's or r²SCAN+rVV10's forces from the DFT code, 68 crystals' conductivities near 300 K lay a median of 12% above their measured values, and missed them by a factor of 1.3 on average. Most of those have no molecular ion."}, "notes": ["The conductivity is a mean over directions, for the perfect lattice as it is at 0 K, whether or not that survives to this temperature.", "The force constants were fitted to the forces in 86 randomly displaced supercells, with Born charges found by perturbation theory with r²SCAN.", "The strongest bonds set the cubic forces' share, which says little of a loosely held atom.", "The carriers' medians are weighted by the heat that each mode carries, and that of the free path needn't be the product of the other two. These medians follow whichever modes still carry the heat, so more scattering can raise them.", "Branches are counted from the lowest at each wavevector.", "The phonons' mesh has 450 wavevectors, and a listed mode's share of the heat is that of all its equivalent wavevectors together. The modes nearest Γ also stand for the longer waves that the mesh misses, so their shares, and those of the lowest frequencies, depend on the mesh.", "Tunnelling between branches is in the conductivity, and is left out of the shares of the heat and of the medians.", "An element's sites are numbered in the order in which the structure lists them.", "Wavevectors q are in the reciprocal axes of the conventional cell.", "The remaining notes are on the crystal's structure and ground state.", "In a chromate or an alkali metal's vanadate, the gap in r²SCAN can be too wide, as four were by 15 to 23% in our tests."], "caution": "Some of these results are doubtful; see the notes after them.", "structure": {"cell": {"a": 5.859, "b": 11.684, "c": 7.878}, "sites": [["Rb", "4a", 0, 0.062, 0], ["Rb", "4a", 0, 0.3952, 0.1402], ["Li", "4a", 0, 0.2012, 0.4188], ["V", "4a", 0, 0.3091, 0.7008], ["O", "4a", 0, 0.1638, 0.6674], ["O", "4a", 0, 0.3656, 0.5002], ["O", "8b", 0.2385, 0.3535, 0.8074]], "relaxed_in": "r²SCAN", "starting_structure": "a measured one from the Crystallography Open Database"}, "values": {"conductivity_W_per_m_K": 0.97, "conductivity_by_axis_W_per_m_K": {"a": 1.2, "b": 0.72, "c": 0.97}, "isotopically_pure_conductivity_W_per_m_K": 0.98, "conductivity_in_100_nm_grains_W_per_m_K": 0.91, "conductivity_by_axis_within_one_100_nm_grain_W_per_m_K": {"a": 1.2, "b": 0.65, "c": 0.92}, "frequency_below_which_heat_is_carried_in_100_nm_grains_cm-1": {"50%": 47, "90%": 316}, "percent_of_heat_by_the_lowest_three_branches_in_100_nm_grains": 58, "lattice_thermal_diffusivity_mm2_per_s": 0.5, "isochoric_heat_capacity_MJ_per_m3_K": 1.93, "heat_carriers": {"median_free_path_nm": null, "median_speed_km_per_s": 1.8, "median_lifetime_ps": null, "percent_of_heat_capacity_that_carries_half_the_heat": null}, "frequency_below_which_heat_is_carried_cm-1": {"50%": 45, "90%": 195}, "percent_of_heat_by_frequency_cm-1": {"0 to 50": 56, "50 to 100": 20, "100 to 150": 11, "150 to 200": 4, "200 to 250": 0, "250 to 300": 0, "300 to 350": 2, "350 to 400": 3, "over 400": 4}, "percent_of_heat_by_branch": {"1": 19, "2": 22, "3": 21, "4": 4, "5": 2, "6": 1, "7 to 48": 33}, "modes_that_carry_the_most_heat": [{"branch": 3, "at": "q = (0, 1/5, 0)", "equivalent_wavevectors": 2, "frequency_cm-1": 22, "speed_km_per_s": 3.8, "lifetime_ps": null, "percent_of_heat": null}, {"branch": 3, "at": "q = (1/9, 0, 0)", "equivalent_wavevectors": 2, "frequency_cm-1": 30, "speed_km_per_s": 4.3, "lifetime_ps": null, "percent_of_heat": null}, {"branch": 3, "at": "q = (0, 1/5, 1/5)", "equivalent_wavevectors": 4, "frequency_cm-1": 41, "speed_km_per_s": 3.8, "lifetime_ps": null, "percent_of_heat": null}, {"branch": 3, "at": "q = (1/9, 1/5, 0)", "equivalent_wavevectors": 4, "frequency_cm-1": 32, "speed_km_per_s": 3.8, "lifetime_ps": null, "percent_of_heat": null}, {"branch": 2, "at": "q = (1/9, 1/5, 0)", "equivalent_wavevectors": 4, "frequency_cm-1": 21, "speed_km_per_s": 2.6, "lifetime_ps": null, "percent_of_heat": null}, {"branch": 3, "at": "q = (0, 0, 1/5)", "equivalent_wavevectors": 2, "frequency_cm-1": 38, "speed_km_per_s": 4.2, "lifetime_ps": null, "percent_of_heat": null}, {"branch": 2, "at": "q = (1/9, 1/5, 1/5)", "equivalent_wavevectors": 8, "frequency_cm-1": 29, "speed_km_per_s": 2.7, "lifetime_ps": null, "percent_of_heat": null}, {"branch": 1, "at": "q = (1/9, 1/5, 1/5)", "equivalent_wavevectors": 8, "frequency_cm-1": 22, "speed_km_per_s": 2.0, "lifetime_ps": null, "percent_of_heat": null}], "heat_capacity_weighted_anharmonic_linewidth_percent_of_frequency": 4.8, "cubic_forces_at_classical_thermal_displacements_percent_of_harmonic": 17, "four_phonon_percent_of_heat_carrying_phonons_scattering": 14, "tunnelling_percent_of_conductivity": 27}, "ground_state": {"method": "r²SCAN", "program": "dft", "energy_above_hull_meV_per_atom": 0, "magnetic_order": "none"}, "notes_on_the_results": {"notes": ["The isotopes' scattering is by Tamura's formula, with each atom's density of modes from our own sum over 20,833 wavevectors, in place of phono3py's widths.", "The four-phonon rates are our own sum of the golden rule. Beside the quartic constants, their amplitude has the cubic ones in second order, which cancel much of the quartic term where stiff bonds swing.", "Resonances, which the three-phonon rates already count, are subtracted from the four-phonon ones, and a rate that then falls below zero is set to zero.", "In a piezoelectric crystal single modes' lifetimes are sensitive to the dynamical quadrupoles, which are left out. So the listed modes have no lifetimes or shares of the heat, and only the speed is given for the carriers.", "The conductivity would be 13% higher without four-phonon scattering, and 1% lower in the relaxation-time approximation.", "Our own correction for the longest sound waves, which phono3py's mesh samples poorly, gives 7% of the conductivity.", "The grains' walls are taken to scatter every phonon. The conductivity in grains includes 0.26 W/(m K) of tunnelling, which was calculated again with the walls' scattering added to the modes' widths. The values by axis within one grain include tunnelling.", "Tunnelling isn't calculated again for the mean values without four-phonon scattering and with one isotope of each element, but is held at 0.26 W/(m K).", "By the fitted force constants, the lowest optical mode at Γ is 42 cm⁻¹, moving the atoms mostly along a, with 72% of its kinetic energy on Rb (52% on Rb2 and 20% on Rb1) and 26% on O (16% on O3); and the lowest mode of the waves that double the cell, at q = (0, 0, 1/2), is 25 cm⁻¹, moving the atoms mostly along a, with 59% of its kinetic energy on Rb (33% on Rb2 and 26% on Rb1), 28% on O (16% on O3) and 11% on V. Under 40 cm⁻¹ the fit can be off by tens of cm⁻¹, and can hide a weak instability. A mode can be low because its atoms are heavy, so these shares needn't show which atom is held most loosely.", "At 300 K its phonons are strongly damped. Heat then also shifts their frequencies, which is left out, and can change the value by a third or more.", "A separate calculation of its harmonic spectrum, by frozen waves, found no imaginary mode at its own wavevectors."]}, "run_times": {"this_property": ["Drawing of randomly displaced supercells: 2 s on 4 vCPUs (AMD EPYC).", "r²SCAN single point, 70 runs: from 6 s to 24 s (both of those: 64 atoms, 4 k-points) on 16 vCPUs, summing to 12 min.", "r²SCAN single point, 20 runs: from 13 s (48 atoms, 4 k-points) to 21 s (80 atoms, 2 k-points) on 4 vCPUs (AMD EPYC), summing to 6.0 min.", "r²SCAN DFPT permittivity and Born charges with their ground state (16 atoms, 45 k-points, further k-points of its own for the field's response): 13 s on 16 vCPUs (AMD EPYC).", "phono3py and our own script, phonon Boltzmann transport with three-phonon scattering and randomly sampled four-phonon processes, after a fit of force constants to given forces (16 atoms, 450 three-phonon q-points): 8.1 min on 16 vCPUs (AMD EPYC).", "Together these used 5.9 vCPU-hours."]}}